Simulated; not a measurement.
{"formula": "Fe4Ir5Zn", "space_group": "P4/mmm", "property": "Mössbauer parameters", "of": {"nucleus": "193Ir"}, "method": {"name": "r²SCAN", "program": "dft", "known_error": "These runs use the DFT code's usual PAW data, as the ground state did."}, "notes": ["The hyperfine field rests on the calculated magnetic order, leaves out its orbital and dipolar parts, which can be as large, and isn't given as a value. It has hardly been tested at this nucleus, and may be several times off.", "Spin–orbit coupling is left out, which can move the gradients at and beside Ir. In our tests it moved some heavy elements' by next to nothing, and Bi's in Bi₂Se₃ by over half.", "The gradients are those of the magnetic state, whose order, uneven filling of the orbitals or slight distortion can give a site a gradient or an asymmetry that the structure's symmetry forbids.", "The remaining notes are on the crystal's structure and ground state.", "r²SCAN puts the magnetic metals Cr, Fe and Co too low in energy beside many of their compounds, so one that has been made can seem unstable, most of all where that element is among its competing phases.", "r²SCAN can give a metal moments that are too large, or that the real one lacks, and can choose the wrong order."], "caution": "Some of these results are doubtful; see the notes after them.", "structure": {"cell": {"a": 2.992, "c": 14.968}, "sites": [["Fe", "2g", 0, 0, 0.1003], ["Fe", "2g", 0, 0, 0.3011], ["Ir", "1c", 0.5, 0.5, 0], ["Ir", "2h", 0.5, 0.5, 0.1996], ["Ir", "2h", 0.5, 0.5, 0.3988], ["Zn", "1b", 0, 0, 0.5]], "relaxed_in": "r²SCAN", "starting_structure": "a calculated one from the Alexandria database"}, "values": {"sites": {"Ir1": {"isomer_shift_mm_per_s": 0.11, "quadrupole_splitting_mm_per_s": -0.26, "Vzz_1e21_V_per_m2": -1.71, "asymmetry": 0, "Vzz_axis": "along c", "contact_hyperfine_field_T": null}, "Ir2": {"isomer_shift_mm_per_s": 0.1, "quadrupole_splitting_mm_per_s": -0.34, "Vzz_1e21_V_per_m2": -2.2, "asymmetry": 0, "Vzz_axis": "along c", "contact_hyperfine_field_T": null}, "Ir3": {"isomer_shift_mm_per_s": -0.46, "quadrupole_splitting_mm_per_s": 0.05, "contact_hyperfine_field_T": null}}, "mean_isomer_shift_mm_per_s": -0.12}, "ground_state": {"method": "r²SCAN", "program": "dft", "energy_above_hull_meV_per_atom": 11, "magnetic_order": "antiferromagnetic"}, "notes_on_the_results": {"notes": ["The parameters are for atoms at rest. Velocities are for the γ ray of 73 keV. The splitting has the sign of eQVzz, for the ground level's tabulated quadrupole moment Q of +751 mb (Stone, IAEA, INDC(NDS)-0833, 2021). A site's number counts its element's sites in the structure's order.", "At Ir1 the calculation gives a contact hyperfine field of zero.", "At Ir2, a coarser mesh of k-points changes the quadrupole splitting by 0.02 mm/s.", "At Ir2 the calculation gives a contact hyperfine field of zero.", "At Ir3, a coarser mesh of k-points changes the quadrupole splitting by 0.04 mm/s.", "So its gradient, in 10²¹ V/m², isn't given as a value: Vzz = +0.35 along c and η = 0.", "At Ir3 the calculation gives a contact hyperfine field of zero.", "By Löwdin's projections in the DFT code, Ir1's d orbitals hold 8.14 electrons, and dxy + dx²−y² − (dxz + dyz)/2 − dz² is −0.01, with z along the axis of Vzz; Ir2's d orbitals hold 8.14 electrons, and dxy + dx²−y² − (dxz + dyz)/2 − dz² is −0.02, with z along the axis of Vzz; Ir3's d orbitals hold 8.28 electrons, and dxy + dx²−y² − (dxz + dyz)/2 − dz² is 0.00, with z along the axis of Vzz. These counts move charge from anions to cations, so they compare only between sites with like neighbours, and to about 0.03 electron. A positive imbalance makes Vzz more positive, but uneven p orbitals, which aren't counted, often outweigh it.", "The isomer shift is against Ir metal, from the density at the nucleus by a straight line that is fitted to the measured shifts of 7 sites. So few sites make the known error itself unsure, and five of them are complex ions, which we calculated in salts of our own choice.", "The remaining notes are on the crystal's structure and ground state.", "The crystal's relaxation moved far from the starting structure."]}, "run_times": {"this_property": ["r²SCAN single point with electric field gradients (20 atoms, 726 k-points, spin-polarised): 83 s on 16 vCPUs (Intel Xeon).", "r²SCAN single point with electric field gradients on a coarser k-mesh as a check (20 atoms, 324 k-points, spin-polarised): 1.8 min on 4 vCPUs (Intel Xeon).", "r²SCAN single point (20 atoms, 324 k-points, spin-polarised): 45 s on 16 vCPUs (Intel Xeon).", "Together these used 41 vCPU-minutes."]}}